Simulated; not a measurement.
{"step": "cyclo[C(CH2CH3)(O)CHCHCHCH]* → (EtCp)* + O*", "abbreviations": {"EtCp": "ethylcyclopentadienyl, C7H9"}, "face": "Ni(111)", "about": "Part of a network of reactions for the thermal atomic layer deposition of Ni on itself. The slab was cut from the crystal at rev-vdW-DF2's lattice (a = 3.497 Å), and is 6.1 Å thick, with its lowest 50% of atoms held. It's a magnet in rev-vdW-DF2, with up to 0.7 μB on an atom, and the learned potentials that proposed its structures take no spin. In rev-vdW-DF2's tests of this slab with Cl, CO and an adatom, a finer k-mesh than the energies' moved an energy of adsorption by up to 0.01 eV (0.8%), a wider cell (where the site was the same) by 0.007 eV (0.4%), and more held layers by 0.01 eV (0.6%), where the percentages are of those energies' mean size. r²SCAN+rVV10 makes the clean slab a stronger magnet than rev-vdW-DF2 does (0.81 μB an atom against 0.65), and can stand apart on it: counted from CH₄ and H₂, it puts a C atom 0.48 eV higher, against at most 0.13 on the pure metals without spin.", "method": "Plane-wave PAW DFT in our DFT code. rev-vdW-DF2 made the structures and vibrations, from starts that learned potentials proposed, and r²SCAN+rVV10, optB88-vdW and RPBE are single points on those structures. optB88-vdW is close kin to rev-vdW-DF2, so their agreement shows little, and RPBE has no dispersion, so it binds large fragments too weakly. A star marks what is adsorbed. Each fragment is alone in its cell on a clean face, where a film that grows is crowded and rough. Energies are electronic, with no zero-point energy unless they say so. The slab is Ni64, with its lowest 32 atoms held, in a cell of 0.85 nm² by 25 Å, with a dipole correction. Its k-mesh is 2×2 shifted for structures and 3×3 shifted for energies, which are extrapolated from a Gaussian smearing of 0.2 eV. Each energy had a search for lower electronic states. rev-vdW-DF2's also tested for a magnet, and the other methods have spin only where it found one. Wavenumbers are with the slab held still, so by the reduced mass the stretch of a bond to one of its atoms is too low, by up to about half where that atom is much the lighter. Reactants and products are each at their lowest found, and apart, from runs that aren't among those timed here. Atoms count as bonded within 1.22 times the sum of their covalent radii plus 0.1 Å, and hollows of different stacking aren't told apart.", "search": "The learned potential PET-MAD began 18 scans and 40 guesses with the bonds half made, and refined the lowest, which it also tried at 24 other places. Another learned potential climbed from 32 copies of the lowest tops. DFT tried 3 of the lowest paths, and a lower one may exist. Moves between sites and conformers are taken to be faster than the step. One calculator jumped between all these structures, which is the likely cause of any warning on its trajectory's energy.", "known_errors": ["Against 15 barriers of small molecules on Ru, Rh, Ir and NiAl, derived from measurements (three are those of functionals that match molecular beams, one of them RPBE), the mean absolute error was 0.41 eV (46% of the mean size) in rev-vdW-DF2, 0.50 (55%) in r²SCAN+rVV10, 0.35 (39%) in optB88-vdW and 0.16 (18%) in RPBE. On average rev-vdW-DF2 put the 7 from the gas 0.56 eV (77%) too low, the 5 splittings on the surface 0.29 eV (31%) too low and the 3 recombinations 0.28 eV (22%) too high. In rev-vdW-DF2, 29 differences between them of over 0.2 eV (0.87 on average) were 58% off, and 86% had the right sign. So rev-vdW-DF2 missed our pass mark (0.2 eV and 25%, with differences under 50% off and 85% right in sign). RPBE met it. Trends between faces are barely tested. No measured case had a halogen, a precursor or a large ligand, or was on Mo or a silicide.", "A random 162 steps were searched again on PET-MAD alone, about three times as hard and from another seed. In rev-vdW-DF2 its top was over 0.1 eV lower (about 14% of a typical barrier) in 24, and that much higher in 11. Only 10 of the lower ones were converged saddles that lead to the products, and those were at most 0.5 eV lower.", "As a test of the program alone, VASP made r²SCAN+rVV10 single points on the same structures for 1099 steps of smaller fragments without spin. Its barriers differed from our DFT code's by a mean 0.004 eV (0.6% of their mean size), and by at most 0.03."], "outcome": "The top is a saddle that was converged on DFT's forces, with a negative curvature along its mode. DFT relaxations from its two sides gave the structures before and after it. Those could stop at 0.05 eV/Å, so either may be a shelf and no true minimum.", "top_above_the_reactants_eV": {"rev-vdW-DF2": 0.34, "r²SCAN+rVV10": 0.39, "optB88-vdW": 0.32, "RPBE": 0.44, "range": "0.12 eV, 32% of their mean size (0.07 eV without RPBE)"}, "reaction_energy_eV": {"rev-vdW-DF2": -1.01, "r²SCAN+rVV10": -0.94, "optB88-vdW": -0.98, "RPBE": -0.96, "range": "0.07 eV, 7% of their mean size (0.07 eV without RPBE)", "signs": "agree"}, "rates": {"about": "By transition-state theory, at kT/h over the highest in free energy of the top and the two sides, with no tunnelling, diffusion or count of equivalent paths. Where two fragments meet, a constant is per site, and is to be multiplied by both coverages. The adsorbate's atoms vibrate harmonically on a rigid slab, with imaginary modes and those under 50 cm⁻¹ raised to that, which understates the entropy of what is loosely bound.", "°C": [200, 300, 400], "forward": {"rev-vdW-DF2_zero_point_change_to_the_top_eV": -0.05, "rev-vdW-DF2_prefactor_over_the_top_at_300_°C_per_s": "1.1e+13", "log10_rate_constant_per_s": {"rev-vdW-DF2": [9.9, 10.5, 11.0], "r²SCAN+rVV10": [9.3, 10.0, 10.5], "optB88-vdW": [10.1, 10.7, 11.1], "RPBE": [8.9, 9.7, 10.2], "range": [1.2, 1.0, 0.9], "range_without_RPBE": [0.8, 0.7, 0.6]}}, "backward": {"rev-vdW-DF2_zero_point_change_to_the_top_eV": -0.02, "rev-vdW-DF2_prefactor_over_the_top_at_300_°C_per_s": "2.7e+12", "log10_rate_constant_per_s": {"rev-vdW-DF2": [-1.6, 0.8, 2.6], "r²SCAN+rVV10": [-1.5, 0.9, 2.6], "optB88-vdW": [-1.2, 1.2, 2.9], "RPBE": [-2.3, 0.3, 2.1], "range": [1.1, 0.9, 0.8], "range_without_RPBE": [0.4, 0.4, 0.3]}}}, "in_rev-vdW-DF2": {"apart": {"cyclo[C(CH2CH3)(O)CHCHCHCH]*": "O to 2 Ni; C to 1 Ni (×4)", "(EtCp)*": "C to 1 Ni (×5)", "O*": "O to 3 Ni"}, "along_the_path": {"before": {"eV_against_the_top_on_the_structures_mesh": -0.31, "parting_C8–O9_Å": 1.48, "bonded": "O to 3 Ni; C to 1 Ni (×4)"}, "top": {"eV_against_the_top_on_the_structures_mesh": 0.0, "parting_C8–O9_Å": 1.9, "bonded": "O to 3 Ni; C to 1 Ni (×4)"}, "after": {"eV_against_the_top_on_the_structures_mesh": -1.34, "parting_C8–O9_Å": 3.41, "bonded": "C to 1 Ni (×5); O to 3 Ni"}}, "at_the_top": {"bonds_to_the_slab_Å": {"O9–Ni(s)": [1.83, 1.88, 1.95], "C10–Ni(s)": [2.06], "C12–Ni(s)": [2.12], "C14–Ni(s)": [1.97], "C16–Ni(s)": [2.09]}, "own_bonds_Å": {"C1–C5": 1.53, "C5–C8": 1.5, "C8–C10": 1.47, "C10–C12": 1.44, "C12–C14": 1.47, "C8–C16": 1.47, "C14–C16": 1.47}, "bader_charge_e": -0.89, "bader_charges_e": {"C1": 0.03, "C5": 0.08, "C8": 0.13, "O9": -0.88, "C10": -0.12, "C12": -0.14, "C14": -0.11, "C16": -0.12}, "work_function_eV": {"clean": 5.33, "with_it": 4.01}, "d_band_centre_of_the_bonded_atoms_when_clean_eV": -1.46, "moment_of_the_cell_μB": {"clean": 41.45, "with_it": 40.29}, "largest_move_of_a_slab_atom_Å": 0.26, "wavenumbers_cm-1": "348i 74 89 104 119 165 220 263 274 324 349 374 421 465 549 570 647 720 742 752 768 800 858 870 939 963 967 1020 1035 1038 1115 1175 1228 1246 1268 1295 1323 1351 1362 1407 1446 1451 2889 2951 2962 3005 3011 3023 3033 3058 3095", "structure_Å": "C1 0.00 0.00 3.86; H2 0.41 -0.55 3.00; H3 0.22 -0.57 4.77; H4 0.53 0.96 3.93; C5 -1.51 0.19 3.71; H6 -2.02 -0.78 3.67; H7 -1.91 0.72 4.60; C8 -1.95 1.00 2.52; O9 -1.33 -0.24 1.22; C10 -1.35 2.31 2.21; H11 -0.38 2.61 2.60; C12 -2.42 3.25 1.98; H13 -2.36 4.31 2.25; C14 -3.70 2.52 1.98; H15 -4.60 2.95 2.42; C16 -3.37 1.10 2.16; H17 -4.09 0.40 2.59; Ni(s) -1.50 -1.71 0.07; Ni(s) -2.85 0.47 0.23; Ni(s) -0.18 0.50 0.00; Ni(s) -1.46 2.67 0.18; Ni(s) -4.01 2.63 0.04"}}, "run_times": ["a search for a fragment's poses with the learned potential PET-MAD (81 atoms): 580 s on 16 vCPUs (AMD EPYC).", "a search for a step's saddles with the learned potential PET-MAD (81 atoms): 1,861 s on 16 vCPUs (AMD EPYC).", "rev-vdW-DF2 search for a saddle and its ends in our DFT code, with the learned potential PET-MAD choosing the steps (81 atoms): 1,727 s on 16 vCPUs (Intel Xeon).", "rev-vdW-DF2 relaxation of a slab in our DFT code (64 atoms): 78 s on 16 vCPUs (AMD EPYC).", "rev-vdW-DF2 single point on a slab in our DFT code, with a search for lower electronic states, 3 runs (64 to 81 atoms): 123 to 266 s each on 16 vCPUs (AMD EPYC).", "r²SCAN+rVV10 single point on a slab in our DFT code, with a search for lower electronic states, 2 runs (64 to 81 atoms): 859 to 1,766 s each on 16 vCPUs (AMD EPYC, Intel Xeon).", "optB88-vdW single point on a slab in our DFT code, with a search for lower electronic states, 2 runs (64 to 81 atoms): 264 to 463 s each on 16 vCPUs (AMD EPYC, Intel Xeon).", "RPBE single point on a slab in our DFT code, with a search for lower electronic states, 2 runs (64 to 81 atoms): 187 to 393 s each on 16 vCPUs (Intel Xeon).", "searches for saddles and their ends with a learned potential, and not DFT (81 atoms): 13 s on one shared H100.", "rev-vdW-DF2 force constants of an adsorbate by finite differences in our DFT code, 3 runs (81 atoms): 656 to 2,436 s each on 16 vCPUs (AMD EPYC, Intel Xeon)."]}